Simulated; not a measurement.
{"material": "amorphous B₃₉H₃₇N₂₄ at 2.572 g/cm³", "family": "covalent amorphous films", "design": {"base": "B", "second": "H", "second_percent": 37, "third": "N", "third_percent": 24, "fourth": null, "fourth_percent": 0, "packing": 103}, "nominal_atomic_percent": {"B": 39.0, "H": 37.0, "N": 24.0}, "method": "One cell of this glass, which learned potentials quenched from the melt and DFT then relaxed. One cell's values scatter about the glass's. Springs hindered gas molecules from forming while it was hot, and where there is Si they also hinder any O from bonding to C or H. The density is an input. So fast a quench leaves far more dangling bonds than a real film has, and the composition may really crystallise or unmix. VASP then calculated the cells in r²SCAN+rVV10 at one k-point, without spin. A cell counts as relaxed if no force is over 0.15 eV/Å. A learned potential proposes how the ions follow a strain or a field, and directions in which it slides are pinned. That can leave one cell's modulus a fifth too high. The moduli are Voigt's averages, an upper bound. Neighbours are counted within 0.4 Å of the sum of their covalent radii but not across four-membered rings, and their means are over the atoms other than hydrogen. The mean bond length averages each kind of bond's median, and leaves out bonds to hydrogen. The formation energy is from the elements' crystals and molecules, whose runs had their own cutoff and k-meshes, with no correction. The electrons' responses are plain r²SCAN's. The spectrum is of independent electrons on a finer mesh, with the empty bands raised by HSE06's shift. The index is at 633 nm, from ε∞ in a finite field, with that spectrum's dispersion. A defect's absorption can pull a cell's index below √ε∞.", "check_against_measurements": {"summary": "Against measurements on deposited films, at their measured densities, this method's mean error, and its root-mean-square error in a change, were: Young's modulus 15% high and 31% (9 cases, and 4 with no value); index 31% high and 76% (10 cases, and 7 with no value); dielectric constant κ 4% low and 23% (13 cases, and 1 with no value). Over amorphous materials of all sorts, they were 1% high and 2% for 50 bond lengths, and 1% high and 13% for 53 coordination numbers. The index did no better than predicting no change. No formation energy or thermal conductivity was compared.", "properties": {"Young's modulus": {"bar": "missed, with an error in a change of 31%, against a bar of 22% and 143% for predicting no change", "least_change_taken_as_resolved": "37%"}, "dielectric constant κ": {"bar": "missed, with an error in a change of 23%, against a bar of 15% and 40% for predicting no change", "least_change_taken_as_resolved": "27%"}, "mean bond length": {"bar": "missed, with an error in a change of 2.7% among films, against a bar of 2% and 22% for predicting no change", "least_change_taken_as_resolved": "4%"}, "mean coordination number": {"bar": "missed, with an error in a change of 13% (15% among films), against a bar of 10% and 69% for predicting no change", "least_change_taken_as_resolved": "17%"}}, "failed": {"refractive index": "an error in a change of 76%, against a bar of 3.5% and 18% for predicting no change"}}, "atoms_in_the_cell": {"B": 54, "H": 51, "N": 33}, "density_g_per_cm3": 2.572, "youngs_modulus_gpa": 416.73, "mean_coordination": 4.391, "mean_bond_length_angstrom": 1.594, "formation_energy_ev_per_atom": -0.299, "pressure_gpa": 29.559, "static_dielectric_constant": 8.855, "refractive_index": 2.501, "bulk_modulus_gpa": 269.743, "shear_modulus_gpa": 167.696, "electronic_dielectric_constant": 5.752, "hse06_gap_between_levels_at_gamma_ev": 2.201, "failures": [], "structure_from_the_learned_potential": {"cubic_cell_side_angstrom": 8.915, "positions_angstrom": {"B": [[7.748, 2.113, 8.775], [0.112, 7.802, 8.684], [4.601, 5.223, 5.999], [2.502, 2.051, 1.164], [7.309, 3.695, 0.402], [2.627, 7.536, 0.347], [7.809, 7.902, 4.038], [6.779, 5.617, 4.538], [3.15, 7.127, 2.791], [0.714, 3.267, 2.736], [2.147, 6.099, 7.613], [4.858, 8.189, 0.977], [2.025, 7.864, 6.974], [7.24, 6.045, 8.89], [2.363, 5.645, 0.255], [6.174, 8.719, 5.639], [1.29, 1.675, 3.523], [5.438, 8.296, 3.277], [0.51, 1.907, 0.166], [0.046, 3.459, 8.776], [1.654, 4.921, 3.214], [3.682, 8.49, 5.025], [3.035, 3.493, 5.027], [6.711, 8.048, 8.091], [6.666, 2.626, 2.603], [2.555, 3.905, 0.554], [8.744, 3.469, 4.314], [4.404, 8.735, 7.634], [8.338, 2.4, 6.479], [2.802, 4.579, 7.784], [7.276, 7.821, 1.558], [5.131, 5.181, 8.395], [0.87, 1.745, 1.888], [5.069, 4.213, 3.708], [5.517, 6.184, 2.007], [1.047, 2.133, 6.799], [1.375, 7.789, 4.632], [3.671, 3.109, 6.984], [0.435, 3.717, 7.181], [8.448, 7.81, 6.269], [2.789, 2.248, 3.717], [0.739, 7.594, 2.068], [2.024, 3.468, 6.467], [1.58, 3.382, 4.122], [4.608, 1.145, 2.171], [6.006, 1.592, 7.112], [3.399, 5.081, 1.414], [1.437, 5.01, 6.689], [6.811, 1.013, 0.86], [3.834, 3.363, 1.524], [8.511, 0.918, 1.117], [1.178, 3.178, 1.074], [7.17, 5.139, 2.35], [6.443, 2.596, 5.131]], "H": [[5.488, 2.406, 1.021], [4.433, 3.966, 2.622], [2.344, 8.906, 1.976], [7.214, 0.499, 2.879], [8.218, 3.752, 6.661], [4.337, 2.542, 6.217], [1.517, 5.516, 5.632], [3.292, 2.374, 7.807], [3.442, 0.581, 4.474], [2.95, 6.801, 7.034], [6.61, 5.995, 6.504], [8.53, 4.294, 0.595], [2.888, 0.741, 6.537], [1.37, 5.478, 0.851], [5.386, 4.468, 1.295], [2.984, 6.585, 4.812], [0.723, 5.186, 2.551], [8.175, 6.628, 6.309], [5.041, 2.243, 3.784], [5.041, 6.273, 8.005], [2.872, 1.324, 0.316], [0.651, 0.995, 4.231], [4.198, 0.408, 1.34], [0.372, 5.822, 0.325], [4.81, 1.345, 5.513], [8.191, 0.46, 7.512], [8.242, 4.842, 5.772], [1.347, 1.257, 6.078], [8.912, 5.469, 4.553], [8.21, 5.368, 2.804], [1.452, 5.43, 4.282], [6.871, 4.518, 7.425], [8.147, 1.45, 4.733], [4.617, 3.159, 0.653], [1.64, 0.274, 8.578], [5.231, 7.051, 4.884], [7.327, 6.716, 4.237], [4.446, 1.809, 8.467], [8.422, 3.504, 3.033], [0.575, 6.475, 1.789], [3.534, 5.281, 3.528], [0.067, 5.951, 7.69], [6.636, 6.805, 8.146], [1.258, 1.626, 8.019], [6.198, 3.438, 5.927], [3.965, 6.247, 6.089], [0.393, 6.559, 3.563], [3.485, 2.153, 4.741], [4.847, 0.561, 3.245], [7.573, 1.934, 2.956], [5.429, 7.158, 6.772]], "N": [[2.239, 7.889, 1.84], [7.316, 1.947, 7.397], [6.64, 4.731, 8.39], [6.039, 5.623, 5.771], [4.276, 4.452, 7.369], [5.694, 8.113, 7.001], [3.285, 8.713, 6.54], [0.34, 7.595, 3.588], [8.112, 8.371, 7.661], [6.922, 8.409, 2.935], [6.918, 6.367, 1.403], [2.943, 5.609, 2.731], [5.025, 1.131, 8.016], [6.952, 3.819, 1.773], [2.8, 7.459, 4.291], [6.325, 8.514, 0.576], [3.485, 2.155, 2.351], [1.561, 8.189, 8.381], [5.81, 1.286, 5.672], [5.794, 2.914, 3.814], [8.674, 8.302, 1.161], [5.136, 8.061, 4.71], [8.662, 6.315, 8.601], [5.869, 1.719, 1.686], [7.596, 8.53, 5.291], [4.822, 5.291, 1.013], [8.15, 4.834, 4.761], [3.956, 7.96, 8.845], [1.008, 7.931, 5.934], [4.691, 7.426, 2.314], [7.953, 2.41, 5.029], [4.105, 4.438, 4.808], [5.958, 5.36, 3.317]]}}, "structure_relaxed_by_dft": {"cubic_cell_side_angstrom": 8.915, "positions_angstrom": {"B": [[7.737, 2.122, 8.783], [0.108, 7.808, 8.659], [4.669, 5.214, 6.12], [2.409, 1.676, 1.214], [7.4, 3.684, 0.476], [2.617, 7.585, 0.325], [7.807, 7.942, 4.022], [6.782, 5.631, 4.563], [3.12, 7.109, 2.745], [0.797, 3.25, 2.722], [2.242, 6.061, 7.443], [4.857, 8.234, 0.915], [2.016, 7.87, 6.906], [7.259, 6.043, 8.892], [2.582, 5.868, 0.127], [6.172, 8.736, 5.602], [1.287, 1.608, 3.601], [5.433, 8.213, 3.257], [0.528, 1.83, 0.209], [0.161, 3.422, 8.778], [1.599, 4.905, 3.077], [3.688, 8.429, 4.958], [2.717, 3.922, 5.219], [6.69, 8.114, 8.076], [6.609, 2.7, 2.66], [2.259, 4.293, 0.424], [8.813, 3.494, 4.308], [4.325, 8.855, 7.541], [8.366, 2.461, 6.462], [2.957, 4.67, 7.848], [7.246, 7.85, 1.531], [5.211, 5.089, 8.532], [0.88, 1.654, 1.935], [4.946, 4.274, 3.782], [5.502, 6.141, 2.023], [1.072, 2.063, 6.801], [1.357, 7.744, 4.584], [4.167, 2.838, 7.168], [0.537, 3.656, 7.178], [8.431, 7.795, 6.264], [2.808, 2.132, 3.713], [0.749, 7.627, 2.051], [2.307, 3.166, 6.724], [1.598, 3.395, 4.11], [4.598, 1.23, 2.186], [6.069, 1.68, 6.996], [3.424, 5.044, 1.378], [1.657, 4.796, 6.635], [6.829, 1.145, 0.916], [3.27, 3.182, 1.217], [8.439, 0.907, 1.169], [1.362, 3.041, 1.02], [7.184, 5.197, 2.393], [6.473, 2.64, 5.12]], "H": [[5.364, 2.612, 1.082], [4.275, 3.979, 2.882], [2.352, 0.02, 2.012], [7.136, 0.496, 2.834], [8.256, 3.761, 6.741], [4.296, 2.71, 6.028], [1.806, 5.161, 5.486], [2.993, 2.563, 7.63], [3.51, 0.488, 4.35], [2.97, 6.881, 6.938], [6.643, 6.05, 6.54], [8.629, 4.311, 0.564], [2.796, 0.772, 6.327], [1.52, 5.337, 0.614], [5.353, 4.276, 1.501], [2.982, 6.503, 4.748], [0.751, 5.003, 2.245], [8.174, 6.608, 6.353], [4.998, 2.355, 3.869], [5.055, 6.217, 8.205], [2.853, 1.083, 0.307], [0.607, 1.013, 4.346], [4.243, 0.418, 1.383], [0.274, 5.983, 0.557], [4.838, 1.404, 5.42], [8.191, 0.473, 7.531], [8.142, 4.738, 5.787], [1.069, 1.06, 6.177], [0.006, 5.515, 4.711], [8.211, 5.498, 2.851], [1.234, 5.554, 3.995], [6.91, 4.506, 7.473], [8.165, 1.502, 4.71], [4.107, 3.027, 0.4], [1.604, 0.26, 8.465], [5.311, 7.011, 4.943], [7.328, 6.733, 4.281], [4.945, 1.638, 8.772], [8.483, 3.462, 2.995], [0.685, 6.489, 1.775], [3.473, 5.281, 3.47], [0.214, 5.826, 7.833], [6.675, 6.834, 8.1], [1.141, 1.476, 8.062], [6.246, 3.448, 5.974], [4.096, 6.263, 6.417], [0.254, 6.573, 3.524], [3.615, 2.162, 4.57], [4.884, 0.599, 3.234], [7.449, 1.935, 3.029], [5.319, 7.268, 6.831]], "N": [[2.238, 7.928, 1.833], [7.369, 1.922, 7.379], [6.721, 4.717, 8.45], [6.07, 5.645, 5.82], [4.4, 4.323, 7.508], [5.652, 8.226, 7.004], [3.246, 8.767, 6.441], [0.309, 7.607, 3.546], [8.106, 8.379, 7.646], [6.892, 8.392, 2.919], [6.884, 6.392, 1.376], [2.905, 5.601, 2.663], [4.838, 1.539, 7.78], [7.053, 3.858, 1.849], [2.791, 7.401, 4.266], [6.301, 8.601, 0.543], [3.412, 2.117, 2.308], [1.547, 8.172, 8.322], [5.834, 1.303, 5.595], [5.77, 3.013, 3.882], [8.659, 8.297, 1.137], [5.145, 8.01, 4.691], [8.705, 6.308, 8.64], [5.787, 1.887, 1.67], [7.595, 8.533, 5.286], [4.868, 5.093, 1.12], [8.169, 4.838, 4.779], [3.936, 8.126, 8.773], [0.985, 7.888, 5.889], [4.665, 7.412, 2.246], [7.971, 2.454, 5.03], [4.02, 4.592, 4.955], [5.935, 5.412, 3.357]]}}, "run_times": ["melt and quenches on learned NEPs in LAMMPS, and an anneal on PET-MAD-S 1.6, 6 runs (134 to 138 atoms): 5,351 to 5,568 s each on 4 vCPUs (Intel Xeon).", "r²SCAN+rVV10 relaxation in VASP, 6 runs (134 to 138 atoms): 456 to 1,006 s each on 16 vCPUs (AMD EPYC, Intel Xeon).", "r²SCAN response to a field in VASP, 4 runs (134 to 138 atoms): 440 to 648 s each on 16 vCPUs (AMD EPYC, Intel Xeon).", "r²SCAN+rVV10 force constants in VASP, 4 runs (134 to 138 atoms): 683 to 811 s each on 16 vCPUs (AMD EPYC, Intel Xeon).", "r²SCAN+rVV10 elastic constants in VASP, 6 runs (134 to 138 atoms): 598 to 942 s each on 16 vCPUs (AMD EPYC, Intel Xeon).", "HSE06 levels in VASP, 4 runs (134 to 138 atoms): 65 to 89 s each on 16 vCPUs (AMD EPYC, Intel Xeon).", "r²SCAN optical spectrum in VASP, 4 runs (134 to 138 atoms): 219 to 504 s each on 16 vCPUs (AMD EPYC, Intel Xeon)."]}